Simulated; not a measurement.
{"material": "amorphous SiO₂/largely crystalline HfO₂ with an oxide layer of 75% Sc and 25% Ti", "family": "dipole layers between amorphous silica and largely crystalline hafnia", "design": {"dopant": "Ti", "codopant": "Sc", "share": 75}, "added_cations_1e14_per_cm2": {"Sc": 5.44, "Ti": 1.81}, "method": "Learned potentials made this structure. NEP89 quenched the two films, and PET-MAD relaxed them, and then, with every mass set to 25 u, melted the middle of the stack at 5000 K, held it at 3200 K for 4.5 ps, cooled it to 1400 K in 9 ps and then to 100 K, and relaxed it. r²SCAN at 500 eV (PAW, Γ point, dipole correction) then relaxed it for up to 12 steps, towards 0.12 eV/Å. Atoms tagged 0 stayed where the potentials put them, and those tagged 2 moved as one body. The undoped stacks' and crystalline oxides' values were calculated beforehand in the DFT code, with the same PAW files. A threshold shift is the vacuum step of a blank, which is the same stack with a layer of HfO₂, less this stack's.", "check_against_measurements": "This method missed its check: for six elements, differences between mean shifts were 0.32 V off, where 0.25 was allowed and predicting no change gives 0.44. That supports a large change's direction, and not its size. The other quantities are unchecked. Measured with Sc alone, in other stacks: −0.05 V for a whole film of its oxide, with fixed charge taken out (Adachi et al., ECS Transactions 11(4), 157, 2007). Measured with Ti alone, in other stacks: about +0.25 V for 1 nm of its oxide (Maeng et al., Applied Physics Letters 96, 082905, 2010).", "limits": "There is no silicon channel, gate metal or fixed charge, and the layer was put at the interface by hand. The potentials have no explicit long-range electrostatics. PET-MAD's energies favour large dipoles more than r²SCAN's do, so it probably exaggerates differences between layers. The slab's free faces can set its gap. The melt's height is fixed by an assumed volume for each oxide, which the added thickness mostly repeats.", "note": "This is one small glass. Its step scatters from glass to glass by 0.6 to 1.2 V, depending on the layer, so only the mean of many is a prediction. A state's shares are as the DFT code divides it among the atoms, and another division would give other shares.", "zero_of_the_shifts": "The blank only adds HfO₂ to HfO₂, which should shift nothing, yet its vacuum step lies 0.26 ± 0.05 V from that of the stack with no layer, for an unknown cause. So the zero of these shifts is unsure by about that much, and those from the blank were mostly more negative than the measured ones. This layer's mean shift is negative from the blank and positive from the stack with no layer, so the calculation doesn't show which way it moves a threshold.", "threshold_shift_of_all_cells_V": {"mean": -0.134, "standard_error": 0.06, "cells": 128, "mean_from_the_stack_with_no_layer": 0.131}, "r2SCAN": {"vacuum_step_hafnia_less_silica_eV": -0.983, "slab_gap_eV": 4.118, "highest_filled_state_shares": {"Si": 0.02, "O": 0.95, "Hf": 0.0, "Sc": 0.01, "Ti": 0.01}, "lowest_empty_state_shares": {"Si": 0.0, "O": 0.21, "Hf": 0.03, "Sc": 0.12, "Ti": 0.63}, "threshold_shift_V": -0.557, "largest_force_left_eV_per_angstrom": 0.119, "dopants": {"Sc": {"effective_coordination_number": 4.64, "oxygen_bond_angstrom": 2.071, "share_of_its_oxygens_on_Si": 0.36, "share_of_its_oxygens_on_Hf": 0.6}, "Ti": {"effective_coordination_number": 4.11, "oxygen_bond_angstrom": 1.85, "share_of_its_oxygens_on_Si": 0.22, "share_of_its_oxygens_on_Hf": 0.33}}, "Si_O_Si_bridges": 41, "oxygens_on_one_Si": 14, "O_O_bonds": 0}, "structure_from_the_learned_potentials": {"cell_angstrom": [10.5, 10.5, 29.0], "elements": "Si O Si O O O O Si Si Si O Si Si O O O O O Si O O O Si Si O O Si O O Si Si O Si O O O O O Si O O Si O O O O O Si Si O O O O Si Si O O O O O O Si Si O O O O Si O Si O O O Hf Hf O Hf Hf O Hf Hf O O O O O O O O O Hf Hf Hf O O O O O O O Hf Hf Hf Hf O O O O Hf O O O Hf O O Hf O O O O O Hf O O O O O Hf O O O O Hf O Hf Hf Hf Hf O O O O O Hf O O Sc Sc O O O O O O Sc O O Sc O Sc Ti O Ti O Sc", "tags": "111110010000110110011101010101100001001110000101001011000001110010111011222111211211211111222111121211121212111112122212112122121112111112111221111111111111111111111", "positions_angstrom": [[6.054, 6.025, 9.425], [5.349, 0.136, 11.982], [2.023, 4.239, 10.504], [3.853, 3.926, 16.441], [5.423, 2.088, 10.153], [4.228, 0.771, 6.007], [3.615, 0.023, 8.361], [0.607, 6.781, 9.961], [8.544, 1.323, 6.123], [1.654, 8.799, 6.627], [7.317, 7.693, 6.104], [6.32, 3.353, 6.159], [7.859, 9.168, 14.139], [7.477, 3.648, 10.05], [10.498, 6.438, 8.548], [6.667, 5.942, 10.913], [9.976, 7.676, 10.641], [3.289, 8.769, 6.458], [4.272, 9.977, 6.976], [7.14, 0.249, 9.733], [0.306, 1.526, 12.186], [8.52, 8.516, 12.767], [1.027, 1.058, 5.838], [6.12, 3.183, 9.199], [3.034, 5.487, 8.024], [1.497, 5.247, 15.948], [7.544, 6.204, 6.746], [0.458, 9.506, 12.043], [8.376, 9.32, 7.987], [2.493, 4.038, 15.528], [7.466, 4.588, 11.421], [3.107, 3.1, 7.133], [0.102, 6.146, 6.968], [7.594, 2.522, 5.574], [7.888, 10.376, 5.707], [0.902, 5.416, 10.871], [9.104, 5.886, 6.44], [1.35, 9.315, 8.169], [9.986, 8.223, 12.173], [9.708, 0.201, 9.997], [2.132, 7.368, 9.769], [2.081, 4.222, 7.668], [1.308, 1.248, 7.444], [0.946, 4.78, 6.661], [2.177, 1.953, 5.06], [2.377, 3.183, 11.598], [8.712, 1.345, 7.767], [6.309, 0.948, 10.969], [7.343, 9.203, 6.707], [6.665, 4.953, 6.166], [1.632, 2.649, 15.427], [1.139, 9.95, 5.58], [7.472, 1.618, 11.899], [3.355, 6.36, 9.365], [8.544, 0.18, 8.891], [5.803, 9.532, 7.099], [6.145, 2.661, 7.637], [0.892, 7.412, 6.319], [7.179, 6.339, 8.325], [6.81, 4.033, 12.804], [1.542, 3.659, 9.09], [0.396, 0.354, 11.094], [2.012, 0.276, 8.555], [4.918, 3.121, 5.322], [3.315, 5.277, 10.621], [10.025, 1.533, 5.478], [1.701, 0.58, 10.112], [9.824, 5.43, 13.154], [5.352, 4.601, 9.059], [3.613, 2.255, 5.833], [4.797, 7.073, 9.322], [8.964, 5.066, 11.825], [2.044, 9.739, 22.091], [9.05, 8.068, 23.221], [0.311, 5.631, 21.613], [0.292, 6.452, 19.661], [9.06, 2.731, 20.999], [8.922, 2.472, 16.779], [9.06, 4.642, 22.119], [3.877, 5.468, 17.932], [5.431, 8.198, 19.601], [7.301, 6.823, 23.349], [3.832, 9.293, 15.478], [7.268, 1.122, 20.772], [5.548, 1.675, 22.796], [5.528, 9.926, 18.395], [0.29, 9.107, 19.826], [7.095, 3.806, 16.477], [9.325, 4.34, 17.532], [5.604, 4.506, 18.252], [3.791, 0.34, 22.628], [7.292, 0.339, 22.64], [5.548, 8.076, 23.215], [3.597, 9.117, 19.782], [3.807, 3.758, 20.553], [8.233, 0.236, 14.121], [2.092, 4.812, 18.476], [3.803, 9.262, 23.931], [6.242, 9.008, 14.351], [9.051, 1.672, 22.812], [0.319, 0.576, 18.848], [1.664, 2.456, 13.291], [3.696, 0.511, 18.825], [3.811, 5.634, 21.612], [3.827, 6.566, 19.649], [2.05, 1.676, 22.794], [7.618, 6.188, 19.64], [2.039, 7.169, 21.415], [7.318, 5.591, 17.645], [3.86, 1.199, 20.81], [9.045, 9.736, 18.201], [5.476, 1.945, 18.965], [2.046, 2.763, 20.973], [5.561, 4.648, 22.108], [0.019, 1.155, 16.865], [0.29, 0.338, 22.639], [5.541, 7.168, 21.409], [3.8, 6.821, 23.352], [9.031, 1.851, 18.957], [0.296, 9.258, 23.94], [2.676, 7.251, 13.986], [7.329, 0.335, 18.87], [7.29, 9.26, 23.94], [1.114, 9.291, 15.479], [2.06, 4.646, 22.11], [0.301, 6.817, 23.358], [5.957, 7.243, 17.947], [7.316, 5.632, 21.611], [0.283, 3.736, 20.568], [7.318, 8.952, 19.914], [0.567, 4.411, 13.321], [5.55, 9.74, 22.079], [5.483, 2.604, 17.052], [1.986, 10.041, 18.01], [0.452, 5.582, 17.701], [9.014, 7.895, 19.496], [5.539, 2.748, 20.988], [2.047, 8.071, 23.22], [7.306, 3.671, 20.606], [9.142, 7.006, 17.636], [0.204, 1.203, 20.833], [9.054, 7.164, 21.413], [9.044, 9.735, 22.094], [1.895, 8.046, 19.42], [2.812, 0.928, 13.935], [2.001, 1.802, 19.136], [10.0, 8.753, 16.612], [7.295, 4.694, 14.644], [5.829, 1.691, 14.584], [1.311, 7.511, 17.45], [8.612, 2.828, 14.739], [8.566, 8.514, 15.416], [3.013, 4.225, 13.983], [3.879, 1.268, 16.915], [4.734, 0.105, 13.878], [3.803, 6.917, 16.541], [6.602, 6.229, 15.785], [2.104, 0.614, 15.972], [8.945, 5.634, 14.451], [5.543, 7.919, 16.036], [2.512, 8.028, 15.591], [7.231, 1.342, 17.063], [7.456, 1.806, 13.706], [0.139, 6.909, 12.964], [2.154, 5.724, 12.969]]}, "structure_after_r2SCAN": {"cell_angstrom": [10.5, 10.5, 29.0], "elements": "Si O Si O O O O Si Si Si O Si Si O O O O O Si O O O Si Si O O Si O O Si Si O Si O O O O O Si O O Si O O O O O Si Si O O O O Si Si O O O O O O Si Si O O O O Si O Si O O O Hf Hf O Hf Hf O Hf Hf O O O O O O O O O Hf Hf Hf O O O O O O O Hf Hf Hf Hf O O O O Hf O O O Hf O O Hf O O O O O Hf O O O O O Hf O O O O Hf O Hf Hf Hf Hf O O O O O Hf O O Sc Sc O O O O O O Sc O O Sc O Sc Ti O Ti O Sc", "tags": "111110010000110110011101010101100001001110000101001011000001110010111011222111211211211111222111121211121212111112122212112122121112111112111221111111111111111111111", "positions_angstrom": [[6.05, 6.04, 9.419], [5.342, 0.152, 11.932], [2.027, 4.241, 10.498], [3.886, 4.015, 16.367], [5.427, 2.114, 10.139], [4.228, 0.771, 6.007], [3.615, 0.023, 8.361], [0.617, 6.783, 9.953], [8.544, 1.323, 6.123], [1.654, 8.799, 6.627], [7.317, 7.693, 6.104], [6.32, 3.353, 6.159], [7.847, 9.194, 14.052], [7.495, 3.672, 10.005], [10.498, 6.438, 8.548], [6.678, 5.962, 10.9], [9.986, 7.685, 10.617], [3.289, 8.769, 6.458], [4.272, 9.977, 6.976], [7.128, 0.248, 9.704], [0.278, 1.548, 12.167], [8.506, 8.518, 12.696], [1.027, 1.058, 5.838], [6.125, 3.202, 9.187], [3.034, 5.487, 8.024], [1.557, 5.33, 15.909], [7.544, 6.204, 6.746], [0.462, 9.518, 12.034], [8.376, 9.32, 7.987], [2.53, 4.115, 15.455], [7.488, 4.604, 11.377], [3.107, 3.1, 7.133], [0.102, 6.146, 6.968], [7.594, 2.522, 5.574], [7.888, 10.376, 5.707], [0.911, 5.421, 10.862], [9.104, 5.886, 6.44], [1.35, 9.315, 8.169], [9.989, 8.236, 12.14], [9.698, 0.198, 9.999], [2.139, 7.37, 9.767], [2.081, 4.222, 7.668], [1.308, 1.248, 7.444], [0.946, 4.78, 6.661], [2.177, 1.953, 5.06], [2.39, 3.153, 11.554], [8.712, 1.345, 7.767], [6.307, 0.961, 10.932], [7.343, 9.203, 6.707], [6.665, 4.953, 6.166], [1.668, 2.733, 15.37], [1.139, 9.95, 5.58], [7.484, 1.628, 11.838], [3.358, 6.361, 9.364], [8.544, 0.18, 8.891], [5.803, 9.532, 7.099], [6.145, 2.661, 7.637], [0.892, 7.412, 6.319], [7.179, 6.339, 8.325], [6.824, 4.032, 12.737], [1.54, 3.664, 9.085], [0.391, 0.365, 11.086], [2.012, 0.276, 8.555], [4.918, 3.121, 5.322], [3.319, 5.278, 10.618], [10.025, 1.533, 5.478], [1.696, 0.583, 10.109], [9.837, 5.443, 13.118], [5.349, 4.616, 9.055], [3.613, 2.255, 5.833], [4.793, 7.084, 9.325], [8.987, 5.078, 11.782], [2.099, 9.93, 21.991], [9.105, 8.259, 23.122], [0.366, 5.822, 21.513], [0.335, 6.624, 19.565], [9.112, 2.917, 20.911], [8.957, 2.592, 16.721], [9.115, 4.833, 22.019], [3.856, 5.535, 17.873], [5.5, 8.345, 19.474], [7.356, 7.014, 23.25], [3.841, 9.384, 15.414], [7.317, 1.318, 20.678], [5.604, 1.867, 22.696], [5.58, 10.113, 18.375], [0.34, 9.275, 19.737], [7.163, 3.899, 16.431], [9.371, 4.467, 17.467], [5.643, 4.687, 18.153], [3.846, 0.531, 22.529], [7.348, 0.531, 22.54], [5.603, 8.267, 23.115], [3.651, 9.269, 19.699], [3.864, 3.956, 20.447], [8.268, 0.249, 14.052], [2.084, 4.913, 18.464], [3.858, 9.453, 23.832], [6.228, 9.062, 14.227], [9.106, 1.863, 22.712], [0.372, 0.721, 18.765], [1.646, 2.497, 13.243], [3.753, 0.663, 18.759], [3.866, 5.826, 21.512], [3.908, 6.73, 19.521], [2.105, 1.867, 22.694], [7.642, 6.37, 19.539], [2.094, 7.36, 21.315], [7.356, 5.733, 17.543], [3.909, 1.396, 20.718], [9.084, 9.856, 18.102], [5.508, 2.129, 18.878], [2.099, 2.951, 20.864], [5.616, 4.839, 22.009], [0.061, 1.255, 16.78], [0.345, 0.529, 22.539], [5.596, 7.359, 21.309], [3.856, 7.012, 23.252], [9.084, 1.991, 18.862], [0.351, 9.449, 23.84], [2.713, 7.311, 13.957], [7.391, 0.476, 18.806], [7.345, 9.452, 23.84], [1.128, 9.378, 15.408], [2.115, 4.837, 22.01], [0.356, 7.008, 23.258], [6.148, 7.5, 17.784], [7.371, 5.823, 21.511], [0.33, 3.919, 20.482], [7.376, 9.119, 19.854], [0.589, 4.44, 13.288], [5.605, 9.932, 21.98], [5.529, 2.708, 16.97], [2.047, 10.172, 17.931], [0.478, 5.709, 17.639], [9.056, 8.051, 19.394], [5.595, 2.941, 20.896], [2.102, 8.262, 23.12], [7.362, 3.863, 20.508], [9.202, 7.129, 17.542], [0.25, 1.388, 20.732], [9.109, 7.356, 21.314], [9.099, 9.926, 21.994], [1.948, 8.222, 19.307], [2.822, 0.987, 13.879], [2.047, 1.949, 19.04], [9.985, 8.859, 16.501], [7.282, 4.715, 14.57], [5.866, 1.748, 14.516], [1.344, 7.642, 17.354], [8.632, 2.868, 14.669], [8.512, 8.527, 15.344], [3.039, 4.306, 13.912], [3.933, 1.368, 16.83], [4.727, 0.166, 13.818], [3.832, 7.036, 16.542], [6.559, 6.253, 15.661], [2.136, 0.696, 15.925], [8.94, 5.648, 14.401], [5.571, 7.959, 15.9], [2.53, 8.123, 15.549], [7.278, 1.447, 16.992], [7.492, 1.827, 13.648], [0.144, 6.929, 12.937], [2.176, 5.805, 12.93]]}, "run_times": ["melt and quench of 2 cells with the learned potential PET-MAD, 64 runs (165 atoms): 2,443 to 5,454 s each on 4 vCPUs (AMD EPYC, Intel Xeon).", "r²SCAN relaxation, 128 runs (165 atoms): 82 to 1,142 s each on 16 vCPUs (AMD EPYC, Intel Xeon).", "HSE06 single point, 4 runs (165 atoms): 401 to 666 s each on 16 vCPUs (AMD EPYC)."]}